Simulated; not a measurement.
{"formula": "RbAu2In2", "space_group": "C2/m", "property": "electric field gradients and quadrupole couplings", "method": {"name": "r²SCAN", "program": "dft", "known_error": "These runs use's own PAW data, which differ from the ground state's."}, "notes": ["The gradients are for atoms at rest. Vzz is the tensor's principal value of largest size. A coupling is the size of eQVzz/h, for the isotope's tabulated quadrupole moment Q (Stone, IAEA, INDC(NDS)-0833, 2021).", "Spin–orbit coupling is left out, which can move the gradients at and beside Au and In. In our tests it moved some heavy elements' by next to nothing, and Bi's in Bi₂Se₃ by over half."], "caution": "Some of these results are doubtful; see the notes after them.", "structure": {"cell": {"a": 11.59, "b": 4.833, "c": 5.251, "beta": 109.58}, "sites": [["Rb", "2a", 0, 0, 0], ["Au", "4i", 0.2549, 0, 0.8349], ["In", "4i", 0.3497, 0, 0.4089]], "relaxed_in": "r²SCAN", "starting_structure": "a calculated one from the Alexandria database"}, "values": {"sites": {"Rb": {"Vzz_1e21_V_per_m2": -4.37, "asymmetry": 0.56, "isotope": "87Rb", "quadrupole_coupling_size_MHz": 14.1, "highest_NQR_line_MHz": 7.42}, "Au": {"Vzz_1e21_V_per_m2": 27.1, "asymmetry": 0.05, "Vzz_axis": "at 65° to its shortest bond (to In)", "isotope": "197Au", "quadrupole_coupling_size_MHz": 358, "highest_NQR_line_MHz": 179}, "In": {"Vzz_1e21_V_per_m2": -4.41, "asymmetry": 0.5, "isotope": "115In", "quadrupole_coupling_size_MHz": 82.3, "highest_NQR_line_MHz": 13.4}}}, "ground_state": {"method": "r²SCAN", "program": "dft", "energy_above_hull_meV_per_atom": 9, "magnetic_order": "none"}, "notes_on_the_results": {"notes": ["By Löwdin's projections in the DFT code, Au's d orbitals hold 9.72 electrons, and dxy + dx²−y² − (dxz + dyz)/2 − dz² is −0.07, with z along the axis of Vzz. These counts move charge from anions to cations, so they compare only between sites with like neighbours, and to about 0.03 electron. A positive imbalance makes Vzz more positive, but uneven p orbitals, which aren't counted, often outweigh it.", "The gradient at Au is less sure than the known error says. Those of linear gold(I) were 11 to 38% too small, and those of square-planar gold(III) up to 1.9 mm/s off, most of all where the measured one is near zero.", "At Rb and In, a coarser mesh of k-points may change the gradient by up to a quarter, or by 0.04 × 10²¹ V/m² where it is small."]}, "run_times": {"this_property": ["r²SCAN single point with electric field gradients (5 atoms, 3,072 k-points): 94 s on 4 vCPUs (Intel Xeon).", "r²SCAN single point with electric field gradients on a coarser k-mesh as a check (5 atoms, 1,350 k-points): 42 s on 4 vCPUs (Intel Xeon).", "r²SCAN single point (5 atoms, 640 k-points): 41 s on 4 vCPUs (Intel Xeon).", "Together these used 12 vCPU-minutes."]}}